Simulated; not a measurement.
{"material": "amorphous Sb₄₃Ge₂₄Se₂₆Te₇", "family": "selector and phase-change alloys", "design": {"base": "Sb", "second": "Ge", "second_percent": 24, "third": "Te", "third_percent": 7, "fourth": "Se", "fourth_percent": 26}, "nominal_atomic_percent": {"Ge": 24.0, "Sb": 43.0, "Se": 26.0, "Te": 7.0}, "method": "One cell of this glass, which learned potentials quenched from the melt and DFT then relaxed. One cell's values scatter about the glass's. The melts were cooled under a load, which was chosen to bring six trial glasses near their measured densities. So fast a quench leaves more disorder than a real glass has, and the composition may really crystallise or unmix. The cells were relaxed in r²SCAN+rVV10 at one k-point, without spin, first by VASP and then more tightly by our DFT code, which moved this cell's atoms by up to 0.27 Å. The density, the neighbours, the spectrum and HSE06's levels are our DFT code's, of the cells as it left them. The moduli, the formation energy and any dielectric constant are VASP's, of the cells as VASP had left them. A cell counts as relaxed if no force is over 0.15 eV/Å. A learned potential proposes how the ions follow a strain or a field, and directions in which it slides are pinned. That can leave one cell's modulus a fifth too high. The moduli are Voigt's averages, an upper bound. Neighbours are counted within 0.4 Å of the sum of their covalent radii but not across four-membered rings, and their means are over the atoms. The mean bond length averages each kind of bond's median. The formation energy is from the elements' crystals and molecules, whose runs had their own cutoff and k-meshes, with no correction. The electrons' responses are plain r²SCAN's. The spectrum is our DFT code's, of independent electrons on a 2×2×2 mesh, with the empty bands raised by HSE06's shift. Tauc's line is fitted where α is 100,000 to 400,000 per cm. The index is at 1550 nm, from that spectrum alone. The index leaves out the defects' absorption, below the Tauc gap or under 0.25 eV in r²SCAN. A nearly gapless cell's index can be a fifth from the others'. In plain r²SCAN this cell's gap is 0.38 eV at Γ, but 0.26 eV on the spectrum's mesh, so a gap at Γ overstates its band gap.", "check_against_measurements": {"summary": "Against measurements on chalcogenide films and glasses, this method's mean error, and its root-mean-square error in a change, were: density 3% low and 4% (32 cases, and 1 with no value); Young's modulus 14% low and 20% (32 cases); index 7% high and 11% (18 cases); dielectric constant κ 4% high and 24% (8 cases, and 2 with no value); Tauc gap 22% low and 29% (27 cases). Over amorphous materials of all sorts, they were 1% high and 2% for 50 bond lengths, and 1% high and 13% for 53 coordination numbers. Between like materials the Tauc gap did no better than predicting no change. There were too few cases to judge dielectric constant κ. No formation energy or thermal conductivity was compared. The check didn't have our DFT code's relaxation, spectra and levels, so the errors with those are untested.", "properties": {"density": {"bar": "met", "least_change_taken_as_resolved": "10%"}, "Young's modulus": {"bar": "missed, with an error in a change of 20%, against a bar of 13% and 44% for predicting no change", "least_change_taken_as_resolved": "22%"}, "refractive index": {"bar": "missed, with an error in a change of 11%, against a bar of 3.5% and 22% for predicting no change", "least_change_taken_as_resolved": "13%"}, "mean bond length": {"bar": "missed, with an error in a change of 2.7% among films, against a bar of 2% and 22% for predicting no change", "least_change_taken_as_resolved": "4%"}, "mean coordination number": {"bar": "missed, with an error in a change of 13% (15% among films), against a bar of 10% and 69% for predicting no change", "least_change_taken_as_resolved": "17%"}}, "failed": {"Tauc gap, between like materials": "an error in a change of 29%, against a bar of 9% and 24% for predicting no change"}}, "atoms_in_the_cell": {"Ge": 24, "Sb": 44, "Se": 26, "Te": 7}, "density_g_per_cm3": 5.601, "youngs_modulus_gpa": null, "mean_coordination": 2.97, "mean_bond_length_angstrom": 2.679, "formation_energy_ev_per_atom": -0.011, "refractive_index": 4.719, "tauc_gap_ev": 0.59, "bulk_modulus_gpa": null, "shear_modulus_gpa": null, "hse06_gap_between_levels_at_gamma_ev": 0.573, "failures": ["It gave no response to a field. As VASP had left it, its gap in r²SCAN is under 0.25 eV, which is too narrow for a finite field."], "structure_from_the_learned_potential": {"cubic_cell_side_angstrom": 14.29, "positions_angstrom": {"Ge": [[2.381, 0.295, 10.687], [10.198, 10.912, 2.148], [11.569, 6.03, 0.398], [1.078, 6.998, 10.802], [11.214, 12.758, 7.616], [3.877, 6.035, 7.624], [2.329, 9.126, 13.318], [10.751, 0.102, 11.26], [8.014, 7.981, 7.686], [7.351, 6.244, 1.429], [11.671, 12.48, 0.915], [8.213, 12.227, 13.401], [1.299, 14.228, 3.208], [13.2, 7.934, 0.509], [8.627, 1.68, 7.79], [0.427, 5.57, 14.009], [10.567, 12.635, 12.996], [11.47, 8.807, 2.072], [11.761, 5.534, 7.311], [9.029, 3.766, 9.092], [14.213, 9.519, 13.237], [9.794, 8.362, 5.884], [0.288, 8.186, 2.581], [9.236, 10.305, 10.143]], "Sb": [[14.262, 1.064, 7.704], [1.703, 3.143, 13.471], [3.233, 0.18, 5.219], [11.704, 0.653, 2.077], [6.009, 9.783, 7.88], [3.311, 5.928, 1.647], [5.845, 0.828, 4.191], [0.27, 9.544, 10.465], [7.287, 5.379, 7.842], [6.332, 12.487, 2.351], [8.373, 14.182, 9.867], [2.183, 2.948, 10.673], [11.936, 2.296, 12.337], [10.847, 1.34, 6.236], [11.213, 3.717, 4.453], [6.459, 2.692, 6.424], [9.477, 0.2, 3.956], [7.841, 10.39, 1.033], [4.168, 13.279, 7.637], [2.285, 2.523, 6.596], [7.08, 0.258, 14.07], [13.159, 11.762, 4.606], [11.428, 10.572, 11.575], [7.006, 11.291, 11.196], [4.115, 8.351, 6.285], [6.38, 1.38, 11.392], [14.253, 11.801, 0.405], [7.076, 10.838, 5.343], [3.991, 3.276, 2.734], [1.415, 10.591, 2.614], [5.19, 4.964, 9.673], [10.336, 6.491, 12.364], [6.293, 6.269, 4.762], [7.416, 5.931, 12.027], [4.524, 8.274, 10.44], [4.288, 2.174, 0.049], [3.142, 6.697, 12.448], [14.106, 1.012, 13.844], [1.481, 13.122, 8.706], [4.529, 1.882, 8.378], [2.86, 10.595, 11.158], [4.876, 12.623, 14.137], [0.246, 7.466, 6.385], [10.237, 11.794, 4.629]], "Se": [[1.662, 6.505, 3.589], [4.536, 13.661, 11.195], [4.115, 4.737, 5.561], [12.821, 8.633, 4.191], [14.054, 2.536, 9.932], [0.749, 13.592, 12.139], [10.147, 8.9, 13.319], [10.369, 6.688, 2.347], [11.323, 4.372, 9.296], [9.366, 11.063, 7.903], [12.981, 4.201, 0.859], [12.213, 13.046, 9.864], [7.355, 4.452, 3.241], [13.65, 5.658, 11.764], [12.455, 7.704, 7.958], [13.683, 0.057, 4.833], [8.065, 8.458, 4.103], [5.248, 7.385, 2.57], [9.866, 5.609, 5.84], [6.178, 4.794, 14.026], [8.586, 3.509, 11.42], [3.134, 14.246, 0.828], [3.371, 9.74, 1.063], [13.317, 4.45, 5.848], [9.11, 7.945, 9.808], [13.127, 11.257, 7.124]], "Te": [[4.599, 11.06, 4.059], [10.038, 1.941, 0.18], [1.232, 2.639, 3.007], [1.805, 9.697, 7.217], [7.105, 13.618, 6.266], [1.369, 5.663, 8.415], [6.232, 8.881, 12.592]]}}, "structure_relaxed_by_dft": {"cubic_cell_side_angstrom": 14.388, "positions_angstrom": {"Ge": [[2.349, 0.291, 10.767], [10.284, 11.026, 2.132], [11.666, 6.057, 0.315], [1.037, 7.048, 10.859], [11.24, 12.796, 7.652], [3.84, 6.011, 7.669], [2.374, 9.168, 13.423], [10.826, 0.056, 11.339], [8.02, 7.965, 7.614], [7.487, 6.585, 1.597], [11.81, 12.551, 0.889], [8.272, 12.361, 13.526], [1.397, 14.251, 3.109], [13.311, 7.968, 0.514], [8.763, 1.656, 7.979], [0.363, 5.593, 14.082], [10.663, 12.68, 13.068], [11.458, 8.832, 2.003], [11.822, 5.598, 7.41], [9.181, 3.721, 9.298], [14.362, 9.606, 13.401], [9.901, 8.317, 5.8], [0.226, 8.181, 2.622], [9.236, 10.318, 10.231]], "Sb": [[0.111, 1.067, 7.651], [1.58, 3.185, 13.472], [3.388, 0.165, 5.124], [11.856, 0.635, 2.084], [6.08, 9.883, 7.818], [3.25, 6.026, 1.717], [6.19, 0.671, 4.161], [0.348, 9.692, 10.648], [7.325, 5.288, 8.146], [5.894, 12.689, 2.291], [8.422, 14.251, 10.01], [2.162, 2.944, 10.686], [12.0, 2.27, 12.462], [10.917, 1.297, 6.309], [11.202, 3.74, 4.564], [6.648, 2.731, 6.645], [9.65, 0.143, 3.991], [7.804, 10.759, 1.24], [4.197, 13.347, 7.586], [2.389, 2.503, 6.524], [7.088, 0.304, 14.071], [13.279, 11.726, 4.632], [11.468, 10.576, 11.631], [7.009, 11.222, 11.431], [4.017, 8.438, 6.45], [6.55, 1.558, 11.471], [0.044, 11.851, 0.479], [7.164, 10.909, 5.264], [4.018, 3.372, 2.635], [1.442, 10.564, 2.729], [5.074, 5.072, 9.817], [10.493, 6.655, 12.378], [6.275, 6.427, 4.837], [7.627, 5.91, 12.163], [4.672, 8.217, 10.606], [4.24, 2.45, 14.28], [3.148, 6.706, 12.494], [14.185, 0.972, 13.923], [1.536, 13.225, 8.733], [4.54, 1.784, 8.407], [2.959, 10.639, 11.27], [4.778, 12.901, 13.837], [0.208, 7.606, 6.496], [10.363, 11.772, 4.653]], "Se": [[1.387, 6.281, 3.512], [4.617, 13.891, 11.203], [4.202, 4.792, 5.588], [12.774, 8.559, 4.164], [14.168, 2.506, 9.842], [0.682, 13.674, 12.159], [10.178, 9.018, 13.428], [10.359, 6.667, 2.219], [11.394, 4.563, 9.472], [9.303, 11.172, 8.025], [13.04, 4.2, 0.812], [12.256, 13.125, 9.866], [7.457, 4.713, 3.314], [13.727, 5.653, 11.808], [12.497, 7.792, 8.025], [13.794, 14.337, 4.648], [8.227, 8.493, 4.037], [5.079, 7.533, 2.791], [9.878, 5.576, 5.967], [6.678, 4.875, 14.328], [8.816, 3.454, 11.65], [3.154, 0.188, 0.595], [3.384, 9.873, 1.063], [13.327, 4.488, 5.93], [9.037, 7.946, 9.818], [13.196, 11.353, 7.172]], "Te": [[4.575, 11.073, 4.192], [10.099, 1.854, 0.176], [1.31, 2.609, 3.006], [1.749, 9.822, 7.387], [7.234, 13.681, 6.362], [1.306, 5.709, 8.46], [6.334, 8.83, 12.831]]}}, "structure_as_vasp_had_left_it": {"cubic_cell_side_angstrom": 14.396, "positions_angstrom": {"Ge": [[2.368, 0.26, 10.786], [10.293, 10.983, 2.104], [11.678, 6.022, 0.28], [1.06, 7.021, 10.873], [11.237, 12.805, 7.638], [3.881, 6.112, 7.692], [2.387, 9.149, 13.443], [10.81, 0.089, 11.35], [8.085, 8.113, 7.607], [7.495, 6.571, 1.599], [11.822, 12.543, 0.891], [8.278, 12.388, 13.539], [1.363, 14.254, 3.116], [13.326, 7.931, 0.518], [8.689, 1.641, 7.939], [0.385, 5.564, 14.092], [10.672, 12.712, 13.079], [11.466, 8.792, 1.997], [11.849, 5.568, 7.398], [9.139, 3.739, 9.227], [14.375, 9.57, 13.412], [9.947, 8.374, 5.763], [0.223, 8.158, 2.634], [9.234, 10.367, 10.25]], "Sb": [[0.074, 1.072, 7.68], [1.618, 3.152, 13.499], [3.327, 0.177, 5.162], [11.842, 0.62, 2.102], [6.072, 9.963, 7.821], [3.258, 6.029, 1.738], [6.061, 0.821, 4.254], [0.326, 9.658, 10.653], [7.389, 5.4, 8.018], [6.11, 12.711, 2.349], [8.389, 14.254, 10.024], [2.218, 2.921, 10.698], [12.01, 2.299, 12.461], [10.895, 1.277, 6.309], [11.217, 3.71, 4.564], [6.582, 2.764, 6.568], [9.599, 0.122, 3.993], [7.833, 10.652, 1.155], [4.223, 13.429, 7.651], [2.317, 2.534, 6.519], [7.08, 0.326, 14.109], [13.254, 11.708, 4.633], [11.504, 10.644, 11.592], [7.007, 11.285, 11.431], [4.032, 8.5, 6.411], [6.427, 1.483, 11.478], [0.06, 11.844, 0.457], [7.127, 10.948, 5.22], [4.012, 3.369, 2.689], [1.414, 10.564, 2.748], [5.26, 5.217, 9.828], [10.559, 6.638, 12.323], [6.308, 6.426, 4.859], [7.652, 5.935, 12.17], [4.736, 8.228, 10.672], [4.266, 2.386, 14.352], [3.162, 6.698, 12.532], [14.174, 0.977, 13.937], [1.528, 13.232, 8.743], [4.513, 1.859, 8.389], [2.946, 10.613, 11.256], [4.847, 12.83, 14.091], [0.215, 7.602, 6.495], [10.321, 11.736, 4.636]], "Se": [[1.386, 6.264, 3.531], [4.598, 13.823, 11.234], [4.187, 4.818, 5.637], [12.763, 8.516, 4.169], [14.21, 2.539, 9.862], [0.646, 13.692, 12.155], [10.277, 9.0, 13.393], [10.346, 6.627, 2.175], [11.406, 4.457, 9.42], [9.275, 11.233, 8.04], [13.058, 4.169, 0.8], [12.238, 13.15, 9.866], [7.445, 4.691, 3.31], [13.766, 5.591, 11.798], [12.52, 7.757, 8.05], [13.761, 14.32, 4.671], [8.258, 8.45, 4.021], [5.072, 7.538, 2.829], [9.931, 5.601, 5.935], [6.694, 4.863, 14.318], [8.737, 3.493, 11.579], [3.151, 0.14, 0.688], [3.377, 9.847, 1.09], [13.357, 4.471, 5.906], [9.014, 7.992, 9.838], [13.183, 11.333, 7.177]], "Te": [[4.529, 11.179, 4.138], [10.105, 1.856, 0.162], [1.284, 2.61, 3.015], [1.735, 9.847, 7.361], [7.217, 13.665, 6.319], [1.35, 5.706, 8.467], [6.382, 8.89, 12.918]]}}, "notes_on_the_results": {"why_null": "Values of youngs_modulus_gpa, bulk_modulus_gpa and shear_modulus_gpa that aren't known to be sound are left out."}, "run_times": ["melt and quench on a learned NEP in LAMMPS, and an anneal on PET-MAD-S 1.6, 6 runs (99 to 101 atoms): 736 to 940 s each on 4 vCPUs (AMD EPYC, Intel Xeon).", "r²SCAN+rVV10 relaxation in our DFT code, 6 runs (99 to 101 atoms): 71 to 124 s each on 8 vCPUs (AMD EPYC).", "r²SCAN optical spectrum and HSE06 levels in our DFT code, 6 runs (99 to 101 atoms): 122 to 341 s each on 16 vCPUs (AMD EPYC, Intel Xeon)."]}